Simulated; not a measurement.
{"formula": "CaMn2O4", "space_group": "Pbcm", "property": "relaxed structure and ground state", "method": {"name": "PBE0", "program": "dft", "in_general": "The crystal is relaxed with density functional theory in a plane-wave PAW code, using PBE0, a hybrid functional with a quarter of exact exchange, with spin. DFT starts from a learned potential's guess (PET-MAD or PET-OMat) where that lies near the starting structure, and from the starting structure too where the guess goes far. A few collinear magnetic orders are tried wherever a moment survives, and the relaxation keeps the starting symmetry unless such an order lowers it. All this is at 0 K, for perfectly ordered crystals, without zero-point energy, spin–orbit coupling, a Hubbard U or long-range dispersion forces. Here r²SCAN relaxes each crystal first and searches its magnetic orders. PBE0 then relaxes it again on a coarser k-mesh, and its energy is corrected to the usual mesh by the change that r²SCAN shows between the two. In HSE06, where we tested it, that leaves an error of about 2 meV per atom in an insulator, and up to 20 in a metal. Where both functionals give a crystal no moments and a gap of over 0.15 eV, and r²SCAN shows that the coarser mesh displaces its structure, that is corrected in the same way."}, "values": {"volume_Å3_per_atom": 10.93, "density_g_per_cm3": 4.65, "formation_energy_eV_per_atom": -2.323, "band_gap_eV": 4.67, "least_direct_gap_eV": 4.67, "magnetic_order": "antiferromagnetic", "net_spin_moment_μB_per_formula_unit": 0.0, "largest_atomic_spin_moment_μB": 3.26}, "structure": {"cell": {"a": 3.172, "b": 9.988, "c": 9.655}, "sites": [["Ca", "4d", 0.1728, 0.1493, 0.25], ["Mn", "8e", 0.3035, 0.612, 0.5684], ["O", "4c", 0.0746, 0.25, 0], ["O", "4d", 0.316, 0.8171, 0.25], ["O", "8e", 0.307, 0.5282, 0.1073]], "relaxed_in": "PBE0", "starting_structure": "a measured one from the Crystallography Open Database", "before_relaxation": {"space_group": "Pbcm", "cell": {"a": 3.149, "b": 9.98, "c": 9.66}, "sites": [["Ca", "4d", 0.185, 0.15, 0.25], ["Mn", "8e", 0.292, 0.613, 0.567], ["O", "4c", 0.099, 0.25, 0], ["O", "4d", 0.31, 0.814, 0.25], ["O", "8e", 0.295, 0.5263, 0.1085]]}}, "measured": ["Measured at 280 K: a = 3.149 Å, b = 9.980 Å and c = 9.660 Å (Zouari et al., Journal of Alloys and Compounds, 2003; COD 9012372). The relaxed volume is 0.8% larger. In the measured cell, the relaxed fractional coordinates put every atom within 0.08 Å of its measured place."], "notes_on_the_results": {"notes": ["Relaxed CaMn₂O₄: space group Pbcm, 28 atoms in the primitive cell, 10.93 Å³ per atom, 4.65 g/cm³", "Neighbours: Ca has 8 O at 2.28 to 2.63 Å. Mn has 6 O (4 at 1.89 to 1.94 and 2 at 2.42 to 2.50 Å) [MnO₆ octahedron, uneven bonds, angles 81 to 95°]. O1 has 4 Mn (2 at 1.94 and 2 at 2.50 Å, the nearest two 104° apart) and 2 Ca at 2.63 Å. O2 has 2 Mn at 1.89 Å (136° apart) and 2 Ca at 2.28 and 2.33 Å. O3 has 3 Mn (1 at 1.89, 1 at 1.91 and 1 at 2.42 Å, the nearest two 99° apart) and 2 Ca at 2.38 and 2.47 Å. The shortest Mn–Mn distance is 2.88 Å, Ca–Mn 3.17 Å and Ca–Ca 3.17 Å.", "Formation energy: −2.323 eV per atom, from fcc Ca (space group Fm-3m), antiferromagnetic δ-Mn (space group Im-3m, not its usual form) and O₂ molecules.", "Magnetism: antiferromagnetic, with no net moment. Spins are opposed in all of the Mn–Mn pairs at 2.88 Å and in all at 3.06 Å. The pairs that O bridges at over 140° are Mn–O–Mn at 4.40 Å (166°), all parallel. The moments within atomic spheres, whose radii are about 0.4 of each atom's shortest bond and so grow with it, are Mn ±3.26, O3 ±0.03 μB. r²SCAN searched the magnetic orders from 38 collinear starts, and its best with opposed spins was then relaxed in PBE0, as were parallel spins. In PBE0 it lies 45 meV per Mn below them. In r²SCAN itself, the best order with opposed spins lies 61 meV per Mn below parallel spins.", "r²SCAN had relaxed the crystal to 10.85 Å³ per atom.", "Band gap (PBE0): 4.67 eV, direct. That is in the zone of the magnetic cell, which is twice as large as the crystal's primitive cell and folds its bands. On this structure r²SCAN's gap is 2.12 eV, and direct."]}, "run_times": {"this_calculation": ["The learned potential PET-OMat, first guess at the structure, which DFT may not use (28 atoms): 10 s on 4 vCPUs (AMD EPYC).", "r²SCAN single point, 41 runs (spin-polarised): from 10 s (28 atoms, 24 k-points, light settings) to 2.4 min (28 atoms, 144 k-points) on 4 vCPUs, summing to 21 min.", "r²SCAN single point, 5 runs (spin-polarised): from 8 s (28 atoms, 24 k-points, light settings) to 35 s (56 atoms, 72 k-points) on 16 vCPUs, summing to 82 s.", "r²SCAN relaxation (28 atoms, 32 k-points, spin-polarised, 6 steps): 19 s on 16 vCPUs (AMD EPYC).", "r²SCAN relaxation, 3 runs (spin-polarised): from 31 s (28 atoms, 32 k-points, 6 steps) to 4.8 min (56 atoms, 16 k-points, 6 steps) on 4 vCPUs, summing to 6.9 min.", "PBE0 single point, 2 runs (56 atoms, spin-polarised): 83 s (12 k-points) and 3.1 min (16 k-points) on 32 vCPUs.", "PBE0 single point (28 atoms, 24 k-points, spin-polarised): 3.1 min on 16 vCPUs (AMD EPYC).", "PBEsol+U single point, 4 runs (spin-polarised): from 11 s (28 atoms, 12 k-points) to 24 s (56 atoms, 8 k-points) on 4 vCPUs (AMD EPYC), summing to 69 s.", "PBEsol+U search for the lowest filling of the orbitals, 2 runs (spin-polarised, light settings): 29 s (28 atoms, 12 k-points) and 31 s (56 atoms, 8 k-points) on 4 vCPUs (AMD EPYC).", "PBE0 single point (56 atoms, 12 k-points, spin-polarised): 6.5 min on 32 vCPUs (AMD EPYC).", "PBE0 single point (28 atoms, 24 k-points, spin-polarised): 4.2 min on 16 vCPUs (AMD EPYC).", "PBE0 relaxation (56 atoms, 12 k-points, spin-polarised, 5 steps): 2.9 min on 32 vCPUs (AMD EPYC).", "PBE0 relaxation (28 atoms, 24 k-points, spin-polarised, 5 steps): 7.3 min on 16 vCPUs (AMD EPYC).", "r²SCAN single point with band energies, 2 runs (56 atoms, 72 k-points, spin-polarised): 60 s (bands at 4 k-points) and 3.4 min (bands at 54 k-points) on 16 vCPUs.", "Together these used 15 vCPU-hours."]}}